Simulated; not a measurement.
{"property": "capture of carriers at a defect's level", "host": "β-Ga₂O₃", "formula": "Ga2O3", "space_group": "C2/m", "defect": "Be on a site of Ga next to Li on a site of Ga", "symbol": "Be_Ga–Li_Ga", "level": "(0/-1)", "lies_on": "site 1 of Ga's 2 kinds (4 O at a mean 1.84 Å in the crystal) and site 1 of Ga's 2 kinds (4 O at a mean 1.84 Å in the crystal)", "method": "Every value is calculated by DFT, and not measured, in our plane-wave PAW DFT code. Each is under its method's name: the screened hybrid HSE06; DD-r²SCAN, which is r²SCAN with a share of 1/ε∞ = 0.265 of unscreened exact exchange; the middle-range hybrid HISS; or plain r²SCAN, whose gap is too narrow. The cell has 170 sites, on r²SCAN's lattice, with one mean-value k-point and smooth cutoffs centred on 510 eV (HSE06 and HISS) and 540 eV (DD-r²SCAN and r²SCAN). Each charge's start came from a search of many sites, shapes and spins in r²SCAN and HSE06, on an earlier build. HSE06 relaxed those starts. To find two states that a downhill path joins, one charge's structure is then given the other charge and relaxed. Each method relaxed both states at those spins, and followed each along the line through the minima, with closed shells kept unpolarised. Lower electronic states were searched for at both minima's structures, and not at the other points. The points take a looser SCF tolerance than the default, which moved a test's energy by under 0.2 meV. Where the carrier leaves its orbital on the defect, the difference of the two curves is extended as a straight line. Levels have Kumagai and Oba's correction (Phys. Rev. B 89, 195205), and count from that method's own band edges. The ions beyond the cell are added, as a second vibration that a point charge displaces, to the relaxation energies, Huang–Rhys factors, light, barriers and cross-sections. Cross-sections follow Alkauskas, Yan and Van de Walle (Phys. Rev. B 90, 075202), on each method's anharmonic curves. All take HSE06's electron–phonon coupling with the bands within 26 meV of the edge, uncorrected for the cell's charge, and a point charge's Sommerfeld factor at HSE06's harmonic mean mass. That analysis is by our own code. There is no spin–orbit coupling, dispersion term, vibrational entropy or narrowing of the gap by vibrations.", "lab_check": {"result": "This kind missed most of the marks that were set before it was compared with measurements. Only its levels passed. The figures are HSE06's, mostly for Si, Ge and GaN, and no gate oxide or silicon nitride was checked.", "levels": "Passed in HSE06 and DD-r²SCAN, and missed in the other two. 55 of 57 were found, and missed by 0.13 eV on average (10% of the gap), and by up to 0.67. DD-r²SCAN's missed by 0.13, HISS's by 0.18 and r²SCAN's by 0.28. Differences within a host missed by 0.14 eV, which is 90% of their mean size, though those over 0.2 eV had the right sign in 93% of pairs. The only three in oxides (Ga₂O₃ and ZnO) were all about 0.4 eV too shallow (34 to 71% of their depth). HSE06's gaps of GaN and AlN are 8% too narrow, and the other hybrids' 5 to 16% too wide. Oxides' gaps may be further off.", "relaxation_energies": "Missed. 20 were too large by 0.17 eV on average (53% of the measured mean), as an offset and not a factor, and the other hybrids' were larger still. In GaN about 0.07 eV of that comes from how the measured ones are defined. Changes within a host were good to 28%, and those over 0.1 eV had the right sign in 96% of pairs. Ten phonon energies were 37% too low, largely as they leave out the ions beyond the cell.", "light": "Missed. All 16 energies were too low, by 0.45 eV on average (17%; DD-r²SCAN's missed by 12% and HISS's by 11%) and by up to 1.3 in ZnO, though changes over 0.2 eV within a host all had the right sign. Ten widths in GaN were within 11% on average, but their order was unreliable.", "cross_sections": "Missed badly. 30 of 44 got a value. The 16 that release under three times their relaxation energy were off by a median factor of 10, and by up to 10⁵. The other 14 were off by a median factor of about 6,000, and by up to 10¹⁰ or more, nearly all too low, as were all 7 at attractive centres.", "barriers": "Missed. The cross-sections' own had a value for only 11, which missed by 0.02 eV on average, or as much as their size. Of the 16 classical barriers on the curves, 8 were under 0.1 eV, and the rest were 0.12 to 2.3 eV. So a high barrier or a small cross-section here doesn't show that the real capture is slow."}, "known_error": "A random sample, of 69 levels of 25 defects, was repeated in HSE06 in a cell about twice as large, at one k-point. In gaps over 2 eV the levels moved by 0.3% of the gap on average, the relaxation energies by 1.5% of their mean and the barriers by 5% of theirs. In narrower gaps those were 1.3%, 7% and 27%, the last mostly in a few cases. Cross-sections typically moved under twofold, but at worst by over 10⁵ (in Ge). By the later, fuller set of those repeats, about one in nine distances between the minima, and one in seven Huang–Rhys factors, moved by 10% or more. Searching 26 crossings in all coordinates changed their barriers by about 20% of their mean, and lowered 5 by over 0.1 eV. In a small cell, VASP's HSE06 repeated 172 sums of the two relaxation energies to 0.3% of their mean in the wider gaps, and to 0.5% in the narrower. In one more it ended in another electronic state, and was 55% higher. A barrier that rests on an extended curve is rough. Searching 61 defects again, with three times the random moves, found a lower state at 7 of their 183 stable charges (4%).", "definitions": "Q is the mass-weighted distance along the straight line from the higher charge's minimum (x = 0) to the lower's (x = 1). A charge's relaxation energy is its energy at the other's structure above its own minimum. Its phonon energy is from the cell's curvature along Q about that minimum, and its Huang–Rhys factor counts the phonons in its relaxation. A barrier on the curves is the least classical energy at which the two states meet, with the carrier at its band's edge. Tunnelling or a crossing off the line can make a real activation energy far lower, and a repulsive centre's field adds to it. Marcus's is (released − λ)²/4λ, for the mean relaxation energy λ, where the two are within twofold. A capture is inverted if it releases more than the final charge's relaxation energy. Light's energies are vertical ones, between the level and that band's edge. They're given where they lie in the gap and both charges keep the carrier on the defect, and don't show that it glows. A width is at half height, for a Gaussian. It takes one vibration along the line for all those in the cell, and so is narrower than they would give wherever soft and stiff ones both take part. A cross-section is for direct capture by many phonons alone, into one final structure, and is the coefficient over √(3kT/m), with the density-of-states mass. It leaves out capture through excited or hydrogen-like states, other vibrations, Auger capture and light, so a real one can be far larger. The carrier is taken to be in its band, though many oxides trap holes by themselves. A host's atom between the sites, with an empty site beside it, has sometimes just swung aside by about 1 Å, with its bonds whole. A small v is a vacancy.", "notes_with_values_in_HSE06_unless_they_name_another_method": ["In this host HSE06 traps a hole with no defect, about 0.24 eV from its band's edge. So a defect binds one only by as much as its level is deeper than that.", "Some of these results are doubtful; see the notes after them."], "band_gap_eV": {"HSE06": 4.21, "DD-r²SCAN": 5.54, "HISS": 5.39, "r²SCAN": 3.02}, "level_above_valence_band_eV": {"HSE06": 1.56, "DD-r²SCAN": 2.31, "HISS": 2.11, "r²SCAN": 0.86}, "distance_between_the_minima_u½Å": {"HSE06": 2.42, "DD-r²SCAN": 2.33, "HISS": 2.38, "r²SCAN": 2.17}, "longest_move_of_an_atom_Å": {"HSE06": 0.24, "DD-r²SCAN": 0.19, "HISS": 0.18, "r²SCAN": 0.22}, "part_of_each_relaxation_energy_from_ions_beyond_the_cell_eV": 0.3, "states": [{"charge": 0, "net_spin_μB": 1, "structure_in_HSE06": "One Be lies on a 4-fold site of Ga, with 3 O at 1.61 to 1.64 Å. One Li lies on a 4-fold site of Ga, with 4 O at 1.85 to 2.10 Å. Those two atoms are 3.63 Å apart. Of the host's other atoms, these have drawn together: O–O from 2.81 to 1.46 Å.", "relaxation_energy_eV": {"HSE06": 1.08, "DD-r²SCAN": 1.27, "HISS": 1.34, "r²SCAN": 0.72}, "phonon_energy_meV": {"HSE06": 38, "DD-r²SCAN": 39, "HISS": 39, "r²SCAN": 33}, "Huang_Rhys_factor": {"HSE06": 25.0, "DD-r²SCAN": 29.0, "HISS": 31.0, "r²SCAN": 16.0}}, {"charge": -1, "net_spin_μB": 0, "structure_in_HSE06": "One Be lies on a 4-fold site of Ga, with 3 O at 1.59 to 1.64 Å. One Li lies on a 4-fold site of Ga, with 4 O at 1.84 to 2.15 Å. Those two atoms are 3.67 Å apart. Of the host's other atoms, these have drawn together: O–O from 2.81 to 1.46 Å.", "relaxation_energy_eV": {"HSE06": 1.46, "DD-r²SCAN": 1.45, "HISS": 1.51, "r²SCAN": 1.21}, "phonon_energy_meV": {"HSE06": 39, "DD-r²SCAN": 44, "HISS": 44, "r²SCAN": 39}, "Huang_Rhys_factor": {"HSE06": 33.0, "DD-r²SCAN": 30.0, "HISS": 31.0, "r²SCAN": 27.0}}], "electron_capture": {"reaction": "Be_Ga–Li_Ga(0) + e⁻ → Be_Ga–Li_Ga(-1)", "centre": "neutral", "energy_released_eV": {"HSE06": 2.65, "DD-r²SCAN": 3.23, "HISS": 3.28, "r²SCAN": 2.16}, "Marcus's_barrier_eV": {"HSE06": 0.37, "DD-r²SCAN": 0.64, "HISS": 0.6, "r²SCAN": 0.37}, "emitted_light_eV": {"HSE06": 1.18, "DD-r²SCAN": 1.78, "HISS": 1.77, "r²SCAN": 0.96}, "its_width_at_0_K_eV": {"HSE06": 0.67, "DD-r²SCAN": 0.64, "HISS": 0.65, "r²SCAN": 0.63}, "absorbed_light_that_frees_the_carrier_eV": {"HSE06": 3.73, "DD-r²SCAN": 4.5, "HISS": 4.62, "r²SCAN": 2.88}, "direct_multiphonon_cross_section_at_300_K_cm²": {"HSE06": 2.4e-20, "DD-r²SCAN": 2.2e-23, "HISS": 2.7e-23, "r²SCAN": 7.1e-20}, "its_range_among_the_hybrids_in_decades": 3.0, "in_HSE06": {"coupling_eV_per_u½Å": 0.0007, "coupling_taken_at": "Be_Ga–Li_Ga(-1)", "Sommerfeld_factor_at_300_K": 1.0, "coefficient_at_300_K_cm³_per_s": 5.4e-13, "cross_section_cm²": {"150 K": 9.7e-21, "450 K": 5.4e-20}, "its_activation_energy_near_300_K_eV": 0.05}}, "hole_capture": {"reaction": "Be_Ga–Li_Ga(-1) + h⁺ → Be_Ga–Li_Ga(0)", "centre": "attractive", "energy_released_eV": {"HSE06": 1.56, "DD-r²SCAN": 2.31, "HISS": 2.11, "r²SCAN": 0.86}, "barrier_rests_on_an_extended_curve_in": "HSE06, DD-r²SCAN, HISS and r²SCAN", "barrier_on_the_curves_eV": {"HSE06": 0.09, "r²SCAN": 0.01}, "Marcus's_barrier_eV": {"HSE06": 0.02, "DD-r²SCAN": 0.16, "HISS": 0.08, "r²SCAN": 0.0}, "emitted_light_eV": {"HSE06": 0.48, "DD-r²SCAN": 1.04, "HISS": 0.77, "r²SCAN": 0.14}, "its_width_at_0_K_eV": {"DD-r²SCAN": 0.55, "HISS": 0.58}, "absorbed_light_that_frees_the_carrier_eV": {"HSE06": 3.03, "DD-r²SCAN": 3.76, "HISS": 3.62, "r²SCAN": 2.07}, "doubts_on_the_cross_section": "An attractive centre often captures much faster through its hydrogen-like states. A value over 1.1e-14 cm² passes what s-wave scattering allows at 300 K, so it only shows that the capture is very fast.", "direct_multiphonon_cross_section_at_300_K_cm²": {"HSE06": 5.9e-15, "DD-r²SCAN": 7.8e-17, "HISS": 1.4e-15, "r²SCAN": 3e-14}, "its_range_among_the_hybrids_in_decades": 1.9, "in_HSE06": {"coupling_eV_per_u½Å": 0.007, "coupling_taken_at": "Be_Ga–Li_Ga(0)", "Sommerfeld_factor_at_300_K": 28.0, "coefficient_at_300_K_cm³_per_s": 3.6e-08, "cross_section_cm²": {"150 K": 8.5e-15, "450 K": 5.5e-15}, "its_activation_energy_near_300_K_eV": -0.01}}, "agreement_between_methods": {"the_level_lies": {"in the gap's lower half": "HSE06, DD-r²SCAN, HISS and r²SCAN"}, "the_lower_barrier_on_the_curves_is": {"the hole's": "HSE06, DD-r²SCAN, HISS and r²SCAN"}, "the_electron's_capture_is": {"inverted": "HSE06, DD-r²SCAN, HISS and r²SCAN"}, "the_hole's_capture_is": {"inverted": "HSE06, DD-r²SCAN, HISS and r²SCAN"}, "range_of_λ_among_the_hybrids_as_percent_of_its_mean": 11}, "atoms_in_HSE06": {"orbital_that_takes_the_carrier": "By Löwdin's projections at x = 0.5 and one k-point, which can make like atoms differ, it has 59% on O6 (mostly p) and 24% on O3 (mostly p), and 1% on the half of the atoms that is furthest from the defect.", "bonds_and_near_distances_that_change_most_Å_from_0_to_-1": ["O3–O6 2.33 → 2.80", "Ga2–O6 1.959 → 1.830", "O3–Ga3 2.054 → 1.956", "Ga1–O6 1.871 → 1.775", "O6–Li1 1.927 → 1.836", "Ga3–O10 2.036 → 2.106", "Ga2–O9 1.972 → 2.036"], "columns": "atom | place at x = 0, in Å from the defect's middle | move to x = 1, in Å | moments at x = 0 and 1, in μB | Bader charges likewise", "nearest_atoms": ["Be1 | -0.86 -0.09 -1.60 | 0.01 -0.05 -0.07 | 0.00 0.00 | 1.76 1.76", "Li1 | 0.86 0.09 1.60 | -0.06 -0.07 0.01 | 0.00 0.00 | 0.89 0.89", "O1 | -1.00 0.10 -3.19 | -0.06 0.01 -0.06 | 0.01 0.00 | -1.48 -1.48", "O2 | -2.02 0.09 -0.48 | 0.03 0.01 -0.02 | 0.00 0.00 | -1.47 -1.47", "O3 | 0.17 -1.30 -1.17 | 0.04 0.01 -0.23 | 0.29 0.00 | -1.26 -1.46", "O4 | 1.14 0.10 3.42 | 0.04 0.01 0.02 | 0.01 0.00 | -1.39 -1.38", "O5 | 2.19 0.13 0.30 | -0.02 0.01 0.00 | 0.00 0.00 | -1.36 -1.36", "O6 | -0.23 -1.43 1.12 | -0.06 -0.01 0.23 | 0.62 0.00 | -0.94 -1.37", "O7 | -0.15 1.69 0.68 | 0.01 0.02 0.00 | 0.00 0.00 | -0.72 -0.72", "O8 | 0.17 1.65 -0.74 | 0.03 0.04 0.00 | 0.00 0.00 | -0.73 -0.72", "Ga1 | 0.75 -2.94 1.64 | -0.07 0.05 0.02 | 0.01 0.00 | 1.97 1.97", "Ga2 | -2.19 -1.40 0.95 | 0.09 -0.01 0.05 | 0.01 0.00 | 2.04 2.03", "Ga3 | 2.21 -1.34 -0.99 | -0.09 0.01 -0.01 | 0.00 0.00 | 2.04 2.04", "O9 | -4.06 -1.40 0.34 | 0.04 0.00 -0.01 | 0.00 0.00 | -1.35 -1.35", "O10 | 4.15 -1.46 -0.38 | -0.02 0.01 0.01 | 0.00 0.00 | -1.35 -1.35"]}, "curves_in_HSE06": {"columns": "x | Q in u½Å | the cell's energy in eV above its own minimum, of Be_Ga–Li_Ga(0) | of Be_Ga–Li_Ga(-1). Brackets mark a point that the curve leaves out, as one charge's electrons are changing their state there or before it, and a dash one that wasn't obtained.", "points": ["-1.38 | -3.33 | 2.647 | –", "-1.07 | -2.58 | 1.445 | (5.278)", "-0.74 | -1.79 | 0.633 | 3.807", "-0.39 | -0.94 | 0.161 | 2.353", "0.00 | 0.00 | 0.000 | 1.168", "0.25 | 0.60 | 0.059 | 0.642", "0.50 | 1.21 | 0.226 | 0.280", "0.75 | 1.81 | 0.482 | 0.069", "1.00 | 2.42 | 0.786 | 0.000", "1.36 | 3.27 | (1.200) | 0.134", "1.76 | 4.24 | – | 0.591", "2.17 | 5.25 | – | 1.390", "2.62 | 6.33 | – | 2.588"]}, "host_crystal": {"primitive_cell_Å": ["0.0000 3.0398 0.0000", "-1.3888 0.0000 5.6410", "6.1283 -1.5199 0.0022"], "supercell_matrix": [[-2, -2, -1], [-4, 1, 0], [1, -1, -2]], "nearest_image_Å": 12.6, "means_over_directions_in_r²SCAN": {"optical_permittivity": 3.78, "static_permittivity": 11.0, "mean_longitudinal_optical_phonon_meV": 80}, "masses_of_one_band_and_valley_in_HSE06": {"electron": {"density_of_states": 0.27, "harmonic_mean": 0.27}, "hole": {"density_of_states": 3.7, "harmonic_mean": 3.6}}}, "notes_on_the_results": {"notes_with_values_in_HSE06_unless_they_name_another_method": ["In r²SCAN the search's lowest Be_Ga–Li_Ga(0) had a net spin of 3 μB, but that method's values here are at HSE06's spin.", "This Be_Ga–Li_Ga(-1) lies 0.31 eV above the lowest that was found at that charge, which lies on site 1 of Ga's 2 kinds (4 O at a mean 1.84 Å in the crystal) and site 2 of Ga's 2 kinds (6 O at a mean 2.00 Å in the crystal). The level between the two charges' lowest states, which needs a change of site, is at 1.25 eV from the valence band's edge."]}, "run_times": ["HSE06 relaxation and search for lower electronic states in our DFT code, 4 runs (170 atoms): 24 to 48 s each on one H100.", "HSE06 in our DFT code: both charges' relaxations, the points of both curves, and the searches for lower electronic states (170 atoms): 176 s on one H100.", "HSE06 relaxation of the perfect supercell, and band edges in the primitive cell, in our DFT code (170 atoms): 19 s on one H200.", "HSE06 electron–phonon couplings with the band edges in our DFT code (170 atoms): 170 s on one H100.", "DD-r²SCAN in our DFT code: both charges' relaxations, the points of both curves, and the searches for lower electronic states (170 atoms): 282 s on one H100.", "DD-r²SCAN relaxation of the perfect supercell, and band edges in the primitive cell, in our DFT code (170 atoms): 17 s on one H200.", "HISS in our DFT code: both charges' relaxations, the points of both curves, and the searches for lower electronic states (170 atoms): 274 s on one H100.", "HISS relaxation of the perfect supercell, and band edges in the primitive cell, in our DFT code (170 atoms): 51 s on one H200.", "r²SCAN in our DFT code: both charges' relaxations, the points of both curves, and the searches for lower electronic states (170 atoms): 901 s on 32 vCPUs (Intel Xeon 6975P-C).", "r²SCAN relaxation of the perfect supercell, and band edges in the primitive cell, in our DFT code (170 atoms): 20 s on 32 vCPUs (AMD EPYC)."]}